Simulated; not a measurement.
{"formula": "Zr2SbS", "space_group": "R3m", "property": "orbital make-up of the electronic states", "method": {"name": "r²SCAN, with Löwdin's projections of the states", "program": "our DFT code", "known_error": "In our tests on 61 crystals, our DFT code and VASP agreed within 0.05 eV on a centre and 1 point on a share nine times in ten, but another choice of orbitals often changes a share by 10 to 60% of itself, and typically moves a centre by 0.1 eV, or by 0.3 for an early metal's d and 0.7 for a metal's p."}, "notes": ["Our DFT code projects the states on free atoms' orbitals, made orthogonal by Löwdin's method, and our own script averages over energy, so counts and shares are approximate.", "A shell's centre is the mean energy of the middle 80% of its filled states, over all its element's atoms, and its marks are the means around their 10% and 90% points. Its count includes its share of the bonds, so a formally empty shell has one too.", "Energies are from the Fermi level, and states are counted down to −17 eV. A shell may have gaps between its marks, so its centre is a mean and needn't be a level. Weight in a distant band can pull a mark far out, and the centre too.", "Densities of states are of both spins, and are converged to about 5%, except beside narrow peaks and in dips. Those at the Fermi level are averaged over about 0.1 eV, so beside a steep edge they take in its tail.", "The rest of the states lies in shells that aren't named, such as most elements' outer s, or in no orbital, as between the atoms. Most metals' empty p shells aren't projected on, so their neighbours' counts and shares take in part of that weight.", "These states are calculated without spin–orbit coupling, which would split Sb 5p."], "values": {"filled_shells": {"Zr 4d": {"electrons_per_atom": 3.3, "centre_eV": -3.18, "lower_mark_eV": -8.3, "upper_mark_eV": -0.6}, "Sb 5s": {"electrons_per_atom": 1.5, "centre_eV": -10.15, "lower_mark_eV": -11.0, "upper_mark_eV": -8.0}, "Sb 5p": {"electrons_per_atom": 3.6, "centre_eV": -3.31, "lower_mark_eV": -5.3, "upper_mark_eV": -1.6}, "S 3p": {"electrons_per_atom": 4.4, "centre_eV": -6.46, "lower_mark_eV": -7.3, "upper_mark_eV": -5.2}}, "states_at_the_fermi_level_per_eV_per_atom": 0.59, "mean_states_per_eV_per_atom_in_ranges_from_the_fermi_level": {"−1.5 to 0 eV": 0.36, "−0.3 to 0 eV": 0.49, "0 to 0.3 eV": 0.65, "0 to 1.5 eV": 0.79}, "shares_at_the_fermi_level_percent": {"Zr 4d": 79, "Sb 5p": 7, "S 3p": 4, "Sb 5s": 1, "the rest": 8}, "states_at_the_fermi_level_per_eV_per_atom_of_its_element": {"Zr 4d": 0.93, "Sb 5s": 0.026, "Sb 5p": 0.17, "S 3p": 0.09}}, "structure": {"cell": {"a": 3.785, "c": 20.217}, "sites": [["Zr", "3a", 0, 0, 0], ["Zr", "3a", 0, 0, 0.1982], ["Sb", "3a", 0, 0, 0.4313], ["S", "3a", 0, 0, 0.5999]], "relaxed_in": "r²SCAN", "starting_structure": "a calculated one from the Alexandria database"}, "ground_state": {"method": "r²SCAN", "program": "our DFT code", "energy_above_hull_meV_per_atom": 114, "magnetic_order": "none"}, "notes_on_the_results": {"notes": ["Within 1.5 eV of the Fermi level the density of states, per eV and atom and averaged over about 0.1 eV, is highest (1.16) at the upper end of that range. Within 1.5 eV of the Fermi level it is lowest (0.041) at −0.75 eV."]}, "run_times": {"this_property": ["Our DFT code, r²SCAN single point with density of states (4 atoms, 11×11×11 k-mesh, 20×20×20 k-mesh for the density of states): 24 s on 16 vCPUs (Intel Xeon)."]}}